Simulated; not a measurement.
{"formula": "Ba2BiFeO5", "space_group": "Cmc2_1", "property": "Bader charges", "method": {"name": "r²SCAN+U (U = 2.5 eV on Fe), with Bader's analysis of the density", "program": "our DFT code", "known_error": "In our tests on over 100 crystals, our DFT code's and VASP's mean charges of an element differed by 0.01 e in the median, and by about 0.3 e at most, in perchlorates, where our DFT code's match a calculation with all the electrons."}, "notes": ["Sites are numbered by element in the order of the structure's list, and are given only where an element's atoms differ by 0.05 e or more.", "A Bader charge is not an oxidation state: in a salt it's usually smaller, and in an alloy it also counts how the atoms share the space.", "Our own script averages the atoms' charges, and gives any maximum of the density on a bond between two like atoms of a non-metal or metalloid to those atoms.", "The values leave out spin–orbit coupling.", "The remaining notes are on the crystal's structure and ground state.", "In our tests on oxides, the gap in r²SCAN with a U missed measured ones by 0.5 eV on average, and was about as often too wide as too narrow.", "r²SCAN+U can choose the wrong magnetic order, or give one to a crystal that really has none."], "values": {"mean_charges_e": {"Ba": 1.57, "Bi": 1.78, "Fe": 1.72, "O": -1.33}, "charges_of_unlike_sites_e": {"O1": -1.33, "O2": -1.35, "O3": -1.29, "O4": -1.32, "O5": -1.34}, "mean_basin_volumes_Å3": {"Ba": 23.9, "Bi": 19.9, "Fe": 10.2, "O": 15.9}}, "structure": {"cell": {"a": 3.574, "b": 14.567, "c": 12.075}, "sites": [["Ba", "4a", 0, 0.0902, 0], ["Ba", "4a", 0, 0.154, 0.3221], ["Bi", "4a", 0, 0.1973, 0.6031], ["Fe", "4a", 0, 0.4603, 0.2429], ["O", "4a", 0, 0.0099, 0.6876], ["O", "4a", 0, 0.2691, 0.9793], ["O", "4a", 0, 0.3303, 0.2367], ["O", "4a", 0, 0.3342, 0.6517], ["O", "4a", 0, 0.4907, 0.884]], "relaxed_in": "r²SCAN+U (U = 2.5 eV on Fe)", "starting_structure": "a calculated one from the Alexandria database"}, "ground_state": {"method": "r²SCAN+U", "program": "our DFT code", "energy_above_hull_meV_per_atom": 80, "magnetic_order": "antiferromagnetic"}, "run_times": {"this_property": ["Our DFT code, r²SCAN+U single point with Bader charges (36 atoms, 60 k-points, spin-polarised): 81 s on 16 vCPUs (AMD EPYC)."]}}